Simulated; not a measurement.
{"material": "amorphous Hf₆₀Sr₃₃Ti₇ oxide", "nominal_atomic_percent": {"Hf": 22.47, "O": 62.55, "Sr": 12.36, "Ti": 2.62}, "how_its_cells_were_made": "The learned potential PET-MAD-S 1.6 cooled 6 melts of about 100 atoms (starting temperature 4400 to 4500 K) at 97 to 300 K/ps, with its pressure corrected to DFT's, to 45% of their starting temperature, and then to 300 K in a few ps. VASP, in r²SCAN+rVV10 without spin, then relaxed each glass's atoms and volume at 0 K. Springs kept the hot anions from pairing. So fast a quench leaves more disorder than a real glass has, and the composition may really crystallise or unmix.", "cell": "Number 2 of 6. One cell's values scatter about the glass's.", "atoms_in_the_cell": {"Hf": 23, "O": 63, "Sr": 13, "Ti": 2}, "structure": {"method": "A learned potential's quench, last relaxed in r²SCAN+rVV10 by our DFT code.", "cubic_cell_side_angstrom": 11.199, "positions_angstrom": {"Hf": [[8.07, 8.55, 10.98], [5.35, 9.19, 9.46], [5.36, 3.53, 8.64], [5.37, 6.29, 10.38], [0.01, 6.93, 3.5], [6.56, 0.74, 4.05], [10.84, 6.96, 10.58], [11.12, 4.64, 1.36], [8.17, 4.81, 11.18], [3.58, 1.08, 10.71], [1.61, 9.45, 5.31], [2.75, 7.14, 0.78], [4.18, 0.62, 7.14], [10.26, 10.82, 10.96], [1.27, 1.7, 1.57], [10.87, 7.21, 7.07], [2.28, 4.42, 3.66], [7.61, 6.33, 2.82], [7.33, 1.8, 6.93], [1.71, 9.81, 1.82], [4.03, 6.77, 4.18], [5.56, 4.15, 5.21], [2.62, 4.21, 10.48]], "O": [[4.86, 10.7, 10.79], [5.68, 7.35, 8.54], [8.65, 6.74, 10.18], [7.35, 10.12, 4.07], [6.04, 8.06, 11.12], [3.12, 0.82, 8.8], [10.01, 5.46, 6.84], [2.33, 2.52, 4.4], [9.27, 6.96, 3.91], [9.01, 4.72, 1.94], [10.21, 4.88, 10.7], [2.54, 5.4, 5.41], [4.03, 5.05, 9.05], [2.14, 11.16, 0.4], [0.22, 4.9, 3.53], [0.61, 7.11, 8.86], [6.65, 5.68, 1.01], [11.06, 2.0, 3.35], [2.38, 6.45, 2.84], [5.84, 7.35, 3.5], [0.11, 11.19, 9.33], [3.59, 1.68, 1.85], [6.8, 3.8, 6.98], [8.0, 7.96, 1.74], [0.02, 10.78, 5.11], [9.25, 8.24, 7.16], [1.47, 4.12, 8.98], [5.1, 6.03, 5.83], [1.22, 8.45, 0.32], [7.24, 9.71, 9.43], [11.1, 11.1, 1.55], [8.43, 10.3, 0.74], [3.39, 8.72, 1.91], [4.51, 2.9, 10.48], [1.09, 9.17, 7.14], [6.05, 0.33, 6.2], [1.38, 5.72, 0.07], [3.66, 7.77, 10.19], [10.03, 8.84, 10.4], [8.93, 1.45, 7.84], [2.75, 0.19, 5.79], [3.43, 8.38, 5.23], [7.94, 1.94, 4.97], [9.32, 1.24, 10.69], [0.11, 2.25, 6.11], [10.78, 6.76, 1.51], [1.95, 0.2, 3.19], [5.09, 2.3, 4.25], [3.99, 5.52, 0.47], [7.11, 4.73, 4.15], [0.66, 7.49, 5.34], [10.92, 2.73, 0.84], [6.68, 4.89, 9.55], [0.67, 8.88, 3.29], [6.69, 1.11, 2.14], [4.33, 4.74, 3.56], [7.45, 3.06, 0.22], [1.95, 2.33, 10.88], [4.71, 10.92, 3.78], [4.34, 2.89, 6.92], [4.44, 9.87, 7.77], [1.84, 3.78, 1.77], [5.97, 1.6, 8.53]], "Sr": [[5.46, 3.43, 1.69], [8.95, 1.97, 1.87], [2.0, 3.52, 6.84], [10.79, 2.52, 9.33], [1.89, 9.64, 9.32], [9.38, 9.61, 3.02], [9.59, 3.91, 5.0], [7.77, 6.24, 7.7], [5.91, 9.07, 5.72], [5.76, 9.5, 1.99], [3.35, 6.88, 7.51], [10.1, 10.58, 7.32], [7.06, 0.82, 10.61]], "Ti": [[3.62, 1.14, 3.62], [0.72, 1.28, 4.76]]}}, "density": {"method": "The volume that VASP's r²SCAN+rVV10 gave after the learned potential's quench.", "known_error": "It was 4% from the measured density (root mean square) in 45 oxide glasses and dense films.", "g_per_cm3": 7.5}, "thermal_conductivity": {"method": "Calculated by the harmonic theory of Allen and Feldman, in r²SCAN+rVV10 without spin, by our plane-wave PAW DFT code. That relaxed the cell's atoms again at its volume, to 0.003 eV/Å, and found its force constants by perturbation theory, at 500 eV and Γ. They were interpolated to 4×4×4 wavevectors, with the long-ranged forces of the Born charges. A mode's diffusivity sums its couplings to the others by the heat flux, and we gave that sum's delta function a Gaussian's standard deviation of 1 meV, which is four spacings of the lower half of the modes. The modes have Bose–Einstein statistics, and the structure is frozen at every temperature. Anharmonicity, the long free paths of sound waves, any electrons' heat and a film's interfaces are left out.", "known_error": "It usually reads low, and it failed its check on films. For about 55 bulk oxide glasses at room temperature, it gave a median 0.8 of the measured value, and 0.65 to 1.1 for eight in ten. About a quarter of those were measured as diffusivities, which we multiplied by our own heat capacities. For 19 oxide and nitride films the median was 0.8 too, but that range was 0.5 to 1.6, and it predicted the changes between one laboratory's films no better than assuming none. In–Zn and In–Ga–Zn oxides read 0.45 to 0.75, and no oxide of Hf or Zr could be checked. Other temperatures are nearly unchecked, and the cold values can be much lower still, as Si₃N₄'s was at 100 K.", "at_300_k_w_per_m_k": 0.698, "along_x_y_and_z_at_300_k_w_per_m_k": [0.703, 0.765, 0.627], "by_temperature_w_per_m_k": {"100 K": 0.377, "150 K": 0.5, "200 K": 0.59, "250 K": 0.654, "300 K": 0.698, "400 K": 0.753, "500 K": 0.783, "600 K": 0.801}}, "dielectric_response": {"method": "Perturbation theory in r²SCAN+rVV10 by our DFT code, on a shifted 2×2×2 mesh, with the ions' part from the harmonic modes at Γ. One soft mode can dominate that part in a cell.", "known_error": "These weren't themselves checked against measurements. In 356 oxide cells both constants were a median 2% above those of a method in VASP, whose static constant erred by about 25% against measured oxides. That one was 1.6 to 1.8 times too high for five of nine films with much La or Zr, and only 0.4 to 0.6 of the four highest measured constants, those of Nb₂O₅, SrTa₂O₆, LaLuO₃ and a bismuth borate.", "electronic_dielectric_constant": 3.91, "static_dielectric_constant": 18.4, "mean_born_charges_e": {"Hf": 4.65, "O": -2.37, "Sr": 2.61, "Ti": 4.19}}, "notes_on_the_results": {"remarks": ["1 of the 6 melts showed Bragg peaks at first, and ended amorphous only when cooled again, faster."]}, "run_times": ["r²SCAN+rVV10 relaxation, perturbation theory with a field and Allen–Feldman sums in our DFT code (101 atoms): 923 s on 16 vCPUs (AMD EPYC)."]}